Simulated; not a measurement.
{"formula": "Sr2MgPd3Zn4", "space_group": "P-4m2", "property": "plasma frequency and Fermi velocity", "method": {"name": "r²SCAN", "program": "The DFT code and BoltzTraP2 26.3.1", "known_error": "In our tests on 28 metals, its plasma frequencies missed the measured ones by 13% in the median and were mostly too high, most of all in the magnets Fe and FeSn, at 1.7 and 2.6 times the measured."}, "notes": ["BoltzTraP2 interpolated the bands from 105 irreducible k-points. The sums over the Fermi surface are at 300 K, without spin–orbit coupling. The plasma frequency is Drude's, unscreened. All electrons are taken to have one mean free path λ, which isn't calculated. Correlations that make electrons heavier are left out."], "values": {"plasma_frequency_eV": 4.97, "rms_fermi_velocity_1e5_m_per_s": 6.6, "resistivity_times_mean_free_path_1e-16_ohm_m2": 14.4, "lowest_plasma_frequency_eV": 4.68, "highest_plasma_frequency_eV": 5.11, "resistivity_times_mean_free_path_along_best_axis_1e-16_ohm_m2": 13.1, "resistivity_times_mean_free_path_along_worst_axis_1e-16_ohm_m2": 17.9}, "structure": {"cell": {"a": 4.262, "c": 11.233}, "sites": [["Sr", "2g", 0, 0.5, 0.264], ["Mg", "1a", 0, 0, 0], ["Pd", "1b", 0.5, 0.5, 0], ["Pd", "2g", 0, 0.5, 0.6276], ["Zn", "1c", 0.5, 0.5, 0.5], ["Zn", "1d", 0, 0, 0.5], ["Zn", "2g", 0, 0.5, 0.856]], "relaxed_in": "r²SCAN", "starting_structure": "a calculated one from the Alexandria database"}, "ground_state": {"method": "r²SCAN", "program": "dft", "energy_above_hull_meV_per_atom": 56, "magnetic_order": "none"}, "notes_on_the_results": {"notes": ["The plasma frequency is 5.11 eV in the ab plane and 4.68 along c, with a root mean square of 4.97. On their own k-mesh, these sums have 0.44 states per eV and atom at the Fermi level.", "The resistivity times λ is 13.1 × 10⁻¹⁶ Ω m² in the ab plane and 17.9 along c, with a harmonic mean of 14.4."]}, "run_times": {"this_property": ["r²SCAN single point with band energies (10 atoms, 256 k-points, bands at 50 k-points): 32 s on 4 vCPUs (AMD EPYC).", "r²SCAN single point with band energies, 2 runs (10 atoms, 256 k-points): 15 s (bands at 105 k-points) and 33 s (bands at 320 k-points) on 16 vCPUs (AMD EPYC).", "BoltzTraP2, band interpolation and Boltzmann transport, 2 runs (10 atoms, 10 bands): 16 s (50 irreducible k-points) and 17 s (105 irreducible k-points) on 4 vCPUs (AMD EPYC).", "Together these used 17 vCPU-minutes."]}}